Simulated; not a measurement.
{"formula": "Bi2PoO4Se", "space_group": "P4/mmm", "property": "refractive index and optical absorption", "method": {"name": "r²SCAN with spin–orbit coupling, by independent particles, with the shift that would give HSE06's gap without the coupling, and without excitons, local fields or phonons", "program": "dft", "known_error": "In our tests it missed 15 measured gaps of compounds of Tl, Pb or Bi by 0.4 eV on average, mostly too low, and eight refractive indices were 4% too high."}, "notes": ["Each transition is smeared by 0.1 eV, which limits how well an onset is placed.", "The remaining notes are on the crystal's structure and ground state.", "Nearly all the compounds of Po from which the hull is built are copies of like elements' compounds, so a missing competing phase is likelier than usual.", "The ground state's two gaps alone don't show whether spin–orbit coupling has inverted the bands.", "Without spin–orbit coupling, the gap in r²SCAN of a compound of Pb, Bi or Po can be far wider than the real one, as it is in PbTe and Bi₂Te₃.", "With spin–orbit coupling a gap in r²SCAN is usually too narrow, unless the bands are inverted, so it needn't be nearer the real one than the gap without."], "structure": {"cell": {"a": 3.877, "c": 8.879}, "sites": [["Bi", "2g", 0, 0, 0.2957], ["Po", "1c", 0.5, 0.5, 0], ["O", "4i", 0, 0.5, 0.1526], ["Se", "1d", 0.5, 0.5, 0.5]], "relaxed_in": "r²SCAN", "starting_structure": "a guess, made by putting other elements into another crystal's structure, with its cell estimated from like compounds, by learned potentials and a fit to DFT's volumes"}, "values": {"refractive_index_at_long_wavelengths": 3.3, "electronic_permittivity": 10.9, "refractive_index_at_589_nm": 4.04, "refractive_index_at_589_nm_by_polarisation": {"across c": 4.17, "along c": 3.8}, "birefringence_at_long_wavelengths": 0.27, "birefringence_at_589_nm": 0.367, "abbe_number": null, "onset_of_direct_absorption_at_1_per_μm_eV": 1.66, "onset_above_band_gap_eV": 0.74, "onset_of_direct_absorption_at_10_per_μm_eV": 1.91, "direct_absorption_at_589_nm_per_μm": 19, "efficiency_of_an_ideal_solar_cell_0.5_μm_thick_by_direct_absorption_percent": 13.6}, "ground_state": {"method": "r²SCAN", "program": "dft", "energy_above_hull_meV_per_atom": 27, "magnetic_order": "none"}, "notes_on_the_results": {"notes": ["Every transition is moved up by 0.33 eV, which without the coupling would make the least direct gap 2.10 eV, as in HSE06. The coupling narrows r²SCAN's least direct gap by 0.52 eV, to 1.25 eV, which the shift makes 1.58 eV. It narrows r²SCAN's band gap by 0.33 eV, and the same change turns the 1.24 eV in HSE06 into 0.92 eV.", "Some polarisation reaches 1 per μm at 1.64 eV, and at 1.81 eV all of them do, a spread of 0.17 eV. By axis, it is first reached at 1.64 eV across c and 1.81 eV along c.", "Up to 9 eV, the mean ε₂, smoothed by 0.1 eV, has a peak of 14 at 3.7 eV.", "Light of 589 nm lies above the direct gap, so the index there is the real part of a complex one, which we haven't tested and which can change fast with the wavelength. The mean index doesn't rise from 656 nm to 486, where it is 4.20 and 3.84, so it has no Abbe number.", "Sunlight (AM1.5G) offers 52.1 mA/cm² above the band gap of 0.92 eV, of which a film 500 nm thick on a mirror, with no reflection at its front, absorbs 24.2 by direct transitions. With only the radiative loss of a perfect absorber with that gap, a film's efficiency would be 13.6%. With so indirect a gap a real film also absorbs with a phonon's help, as silicon does, and could be far more efficient.", "Without the coupling, by the same functional and shift, absorption would reach 1 per μm at 2.10 eV, which is 0.86 eV above its band gap of 1.24 eV; the spread between polarisations would be 0.09 eV; at 589 nm the absorption would be 0.48 per μm and the index 3.68; a film's efficiency would be 10.4%."]}, "run_times": {"this_property": ["r²SCAN single point, 2 runs (8 atoms): 10 s (72 k-points) and 19 s (294 k-points) on 4 vCPUs (Intel Xeon).", "HSE06 single point with band energies (8 atoms, 147 k-points, bands at 6 k-points): 42 s on 16 vCPUs (Intel Xeon).", "r²SCAN+SOC single point with band energies (8 atoms, 72 k-points, with a search for the band edges over many further k-points): 84 s on 16 vCPUs (Intel Xeon).", "r²SCAN+SOC single point with independent-particle optics (8 atoms, 324 k-points, 20,736-point k-mesh for the optics, 56 empty bands): 25 min on 32 vCPUs (Intel Xeon).", "r²SCAN single point with independent-particle optics (8 atoms, 324 k-points, 20,736-point k-mesh for the optics, 28 empty bands): 5.3 min on 16 vCPUs (Intel Xeon).", "r²SCAN single point with independent-particle optics (8 atoms, 128 k-points, 28 empty bands, k·p interpolation between the k-points): 3.2 min on 4 vCPUs (Intel Xeon).", "Together these used 15 vCPU-hours."]}}